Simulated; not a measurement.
{"series": "Core levels after adsorption of ethyl compounds, EtX, on α-cristobalite SiO₂(101) with 2.4 OSiMe₃ and 2.4 OH per nm²", "what_changes": "the head group X", "about": "These values are gathered from the members' own records, and the series may have further members that aren't given here. A pair of members is compared in the methods that have both. The methods disagree on it if two put it in opposite orders, each by more than any stated margin, and it's otherwise too close to tell if one is within that margin. Signs are counted likewise. A percentage is null where the mean size is within the margin. Agreement between methods doesn't show that they're right.", "quantities": [{"quantity": "O 1s binding energy from the clean face's vacuum level, in eV", "methods_and_checks": ["Plane-wave PAW DFT in VASP 6.6.1, as the difference of total energies with and without a core hole, corrected on a surface for the hole's periodic images. Each functional takes the same structure, which r²SCAN+rVV10 in our DFT code relaxed, mostly from a learned potential's proposal. Each element's binding energies are tied to one measured line, so the functionals' agreement on their size shows little, and it's their changes between members that test them. The runs have a frozen core, and on our test molecules r²SCAN's 2p shifts of Al, Si, P and S were on average 6 to 7% larger than all-electron PySCF's, by up to 0.6 eV, and some metals' were off by as large a share or more. A small shift whose initial- and final-state parts nearly cancel can be off by a larger one. A member with unlike atoms of an element gives the sort that its note names. Unless the quantity names an element, that atom can be of another element from one member to the next, as the one that binds comes first. Outside metals each face has its own zero, its vacuum level, so a change of binding energy between faces includes that of their potentials, and spectra wouldn't show it as it stands. Members can differ in their site and coverage, and their own records have the known errors."], "members": [{"member": "EtOH", "note": "1s of O in EtOH (which has no bond to the surface), bonded to H and C; its sort is unchecked against measurements", "r²SCAN": 537.55, "HSE06": 537.52, "PBEsol": 537.57}, {"member": "EtCOOH", "note": "1s of O in EtCOOH (which has no bond to the surface), bonded to C; its sort is unchecked against measurements", "r²SCAN": 537.02, "HSE06": 536.98, "PBEsol": 537.03}], "agreement": {"margin": 0.1, "all methods": {"on_each_member's_sign": {"agree": 2, "disagree": 0}, "on_each_pair's_order": {"agree": 1, "disagree": 0}}, "HSE06 against r²SCAN": {"on_each_member's_sign": {"agree": 2, "disagree": 0}, "on_each_pair's_order": {"agree": 1, "disagree": 0}, "mean_difference": -0.035, "mean_absolute_difference_as_percent_of_the_mean_size": 0.0, "mean_absolute_difference_in_changes_between_members_as_percent_of_their_mean_size": 1.9}, "PBEsol against r²SCAN": {"on_each_member's_sign": {"agree": 2, "disagree": 0}, "on_each_pair's_order": {"agree": 1, "disagree": 0}, "mean_difference": 0.015, "mean_absolute_difference_as_percent_of_the_mean_size": 0.0, "mean_absolute_difference_in_changes_between_members_as_percent_of_their_mean_size": 1.9}}}, {"quantity": "shift of the named atom's line from the free molecule's, in eV", "methods_and_checks": ["Plane-wave PAW DFT in VASP 6.6.1, as the difference of total energies with and without a core hole, corrected on a surface for the hole's periodic images. Each functional takes the same structure, which r²SCAN+rVV10 in our DFT code relaxed, mostly from a learned potential's proposal. Each element's binding energies are tied to one measured line, so the functionals' agreement on their size shows little, and it's their changes between members that test them. The runs have a frozen core, and on our test molecules r²SCAN's 2p shifts of Al, Si, P and S were on average 6 to 7% larger than all-electron PySCF's, by up to 0.6 eV, and some metals' were off by as large a share or more. A small shift whose initial- and final-state parts nearly cancel can be off by a larger one. A member with unlike atoms of an element gives the sort that its note names. Unless the quantity names an element, that atom can be of another element from one member to the next, as the one that binds comes first. Outside metals each face has its own zero, its vacuum level, so a change of binding energy between faces includes that of their potentials, and spectra wouldn't show it as it stands. Members can differ in their site and coverage, and their own records have the known errors."], "members": [{"member": "EtOH", "note": "1s of O in EtOH (which has no bond to the surface), bonded to H and C; counted from free EtOH's O bonded to H and C; its sort is unchecked against measurements", "r²SCAN": -1.22, "HSE06": -1.24, "PBEsol": -1.26}, {"member": "EtCOOH", "note": "1s of O in EtCOOH (which has no bond to the surface), bonded to C; counted from free EtCOOH's O bonded to C; its sort is unchecked against measurements", "r²SCAN": -1.04, "HSE06": -1.07, "PBEsol": -1.1}], "agreement": {"margin": 0.1, "all methods": {"on_each_member's_sign": {"agree": 2, "disagree": 0}, "on_each_pair's_order": {"agree": 1, "disagree": 0}}, "HSE06 against r²SCAN": {"on_each_member's_sign": {"agree": 2, "disagree": 0}, "on_each_pair's_order": {"agree": 1, "disagree": 0}, "mean_difference": -0.025, "mean_absolute_difference_as_percent_of_the_mean_size": 2.2, "mean_absolute_difference_in_changes_between_members_as_percent_of_their_mean_size": 5.6}, "PBEsol against r²SCAN": {"on_each_member's_sign": {"agree": 2, "disagree": 0}, "on_each_pair's_order": {"agree": 1, "disagree": 0}, "mean_difference": -0.05, "mean_absolute_difference_as_percent_of_the_mean_size": 4.4, "mean_absolute_difference_in_changes_between_members_as_percent_of_their_mean_size": 11.1}}}, {"quantity": "C 1s binding energy from the clean face's vacuum level, in eV", "methods_and_checks": ["Plane-wave PAW DFT in VASP 6.6.1, as the difference of total energies with and without a core hole, corrected on a surface for the hole's periodic images. Each functional takes the same structure, which r²SCAN+rVV10 in our DFT code relaxed, mostly from a learned potential's proposal. Each element's binding energies are tied to one measured line, so the functionals' agreement on their size shows little, and it's their changes between members that test them. The runs have a frozen core, and on our test molecules r²SCAN's 2p shifts of Al, Si, P and S were on average 6 to 7% larger than all-electron PySCF's, by up to 0.6 eV, and some metals' were off by as large a share or more. A small shift whose initial- and final-state parts nearly cancel can be off by a larger one. A member with unlike atoms of an element gives the sort that its note names. Unless the quantity names an element, that atom can be of another element from one member to the next, as the one that binds comes first. Outside metals each face has its own zero, its vacuum level, so a change of binding energy between faces includes that of their potentials, and spectra wouldn't show it as it stands. Members can differ in their site and coverage, and their own records have the known errors."], "members": [{"member": "EtOH", "note": "1s of C in EtOH (which has no bond to the surface), bonded to 2 H, O and C; its sort is unchecked against measurements", "r²SCAN": 291.24, "HSE06": 291.27, "PBEsol": 291.19}, {"member": "EtCOOH", "note": "1s of C in EtCOOH (which has no bond to the surface), bonded to 2 O and C; its own record has a doubt; its sort is unchecked against measurements. Its energy was slow to settle, probably as electrons drifted into a level that the hole pulls down, so every functional's value may include some or all of that transfer.", "HSE06": 294.21, "PBEsol": 293.8}]}]}